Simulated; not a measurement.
{"formula": "TiRuRhIr", "space_group": "Pmmm", "property": "Bader charges", "method": {"name": "r²SCAN, with Bader's analysis of the density", "program": "our DFT code", "known_error": "In our tests on over 100 crystals, our DFT code's and VASP's mean charges of an element differed by 0.01 e in the median, and by about 0.3 e at most, in perchlorates, where our DFT code's match a calculation with all the electrons."}, "notes": ["A Bader charge is not an oxidation state: in a salt it's usually smaller, and in an alloy it also counts how the atoms share the space.", "Our own script averages the atoms' charges, and gives any maximum of the density on a bond between two like atoms of a non-metal or metalloid to those atoms.", "Electrons between the atoms, as in an electride, count as an atom's unless the density has a maximum there.", "The values leave out spin–orbit coupling."], "values": {"mean_charges_e": {"Ti": 1.56, "Ru": -0.23, "Rh": -0.49, "Ir": -0.84}, "mean_basin_volumes_Å3": {"Ti": 8.6, "Ru": 15.0, "Rh": 15.2, "Ir": 17.5}}, "structure": {"cell": {"a": 3.811, "b": 3.831, "c": 3.856}, "sites": [["Ti", "1a", 0, 0, 0], ["Ru", "1g", 0, 0.5, 0.5], ["Rh", "1f", 0.5, 0.5, 0], ["Ir", "1d", 0.5, 0, 0.5]], "relaxed_in": "r²SCAN", "starting_structure": "a calculated one from the Alexandria database"}, "ground_state": {"method": "r²SCAN", "program": "our DFT code", "energy_above_hull_meV_per_atom": 65, "magnetic_order": "none"}, "run_times": {"this_property": ["Our DFT code, r²SCAN single point with Bader charges (4 atoms, 3,718 k-points): 38 s on 4 vCPUs (AMD EPYC)."]}}